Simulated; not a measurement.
{"formula": "CsGaS2", "space_group": "C2/c", "property": "relaxed structure and formation energy", "method": {"name": "r²SCAN+rVV10", "program": "dft", "known_error": "On compounds with a large volume per atom in our tests, it missed measured formation enthalpies by 0.06 eV per atom and volumes by 1.7% on average. Its competing phases and elements may have used any of our builds. Put on one zero, their energies agreed within 0.13 meV per atom in nine of ten, but about one magnetic run in fifty ended in another state."}, "notes": ["A learned potential took the relaxation's first steps, and DFT finished it. No distortion of lower symmetry was looked for, except any that an order of spins or orbitals brings, so the crystal may be unstable against one.", "The hull is built from a list of measured and predicted phases of these elements, in the same method. Most of those were relaxed by a learned potential and then loosely by DFT, which in a few left the potential's cell as it was.", "The formation energy is relative to bcc Cs, α-Ga and orthorhombic S₈.", "A real form can lie above another if it is made at high pressure or temperature. DFT can also misrank two forms, as r²SCAN puts rutile above anatase, and hcp Co above bcc.", "The gap in r²SCAN+rVV10 is typically 20 to 30% too narrow, by our tests."], "values": {"formation_energy_eV_per_atom": -1.258, "energy_above_hull_meV_per_atom": 26, "cohesive_energy_eV_per_atom": 3.75, "band_gap_eV": 3.75, "gap_is_direct": false, "least_direct_gap_eV": 3.81, "density_g_per_cm3": 3.67, "volume_Å3_per_atom": 30.16, "magnetic_order": "none", "dimensions_of_bonding": 3, "is_polar": false, "nearest_neighbours_Å": {"Ga–S": 2.28, "Cs–S": 3.62}, "neighbours": {"Cs": "8 S (2 at 3.62, 4 at 3.67 and 2 at 3.69 Å)", "Ga": "4 S (2 at 2.28 and 2 at 2.29 Å) [GaS₄ tetrahedron, angles 100 to 117°]", "S": "2 Ga at 2.28 and 2.29 Å (80° apart) and 4 Cs (1 at 3.62, 2 at 3.67 and 1 at 3.69 Å)"}, "shortest_distances_of_other_pairs_Å": {"Ga–Ga": 2.95}, "lowest_mixture_of_other_formulas": [{"formula": "Cs5Ga3S7", "space_group": "C2/m", "share_of_atoms": 0.625, "formation_energy_eV_per_atom": -1.317, "structure_is_by_analogy": true}, {"formula": "CsGa3S5", "space_group": "P2_1/c", "share_of_atoms": 0.375, "formation_energy_eV_per_atom": -1.05, "structure_is_from": "the Materials Project"}], "energy_above_that_mixture_meV_per_atom": -41}, "measured": ["Measured at an unlisted temperature: a = 7.428 Å, b = 12.217 Å, c = 5.905 Å and β = 113.00° (Bronger and Müller, Journal of the Less-Common Metals 70, 253, 1980; COD 1529692). The relaxed volume is 2.2% smaller. In the measured cell, the relaxed fractional coordinates put every atom within 0.04 Å of its measured place.", "The measured melting point is about 1370 K, by thermal analysis (Friedrich et al., 2016).", "Measured: volume 30.83 Å³/atom (diffraction)."], "structure": {"cell": {"a": 7.338, "b": 12.148, "c": 5.9, "beta": 113.45}, "sites": [["Cs", "4e", 0, 0.1443, 0.25], ["Ga", "4e", 0, 0.5033, 0.25], ["S", "8f", 0.1829, 0.3983, 0.0956]], "relaxed_in": "r²SCAN+rVV10", "before_relaxation": {"source": "a measured one from the Crystallography Open Database", "space_group": "C2/c", "cell": {"a": 7.428, "b": 12.217, "c": 5.905, "beta": 113}, "sites": [["Cs", "4e", 0, 0.1453, 0.25], ["Ga", "4e", 0, 0.5033, 0.25], ["S", "8f", 0.18, 0.4, 0.092]]}}, "notes_on_the_results": {"notes": ["Through its 4 S, Ga shares edges with 2 Ga. That count leaves out Cs.", "The crystal lies 26 meV per atom above another structure of this formula, one from OQMD in space group C2/c too but with its atoms arranged differently. That structure has a formation energy of −1.284 eV per atom and 27.9 Å³ per atom, and is listed with 32 atoms in its primitive cell. On its own mesh of k-points, that structure's gap is 3.2 eV in r²SCAN+rVV10.", "The relaxed crystal is itself among the listed phases, one from the Materials Project, and the Materials Project or the COD lists a sample in its space group.", "No moments survive from a start with parallel spins.", "The band gap is indirect, from a point near k = (0, 0.5, 0) to a point near k = (0.67, 0, −0.34). The least direct gap lies at Γ. Here k is in the reciprocal axes of the conventional cell."]}, "run_times": {"relaxation_and_ground_state": ["r²SCAN+rVV10 single point, 2 runs (8 atoms): 17 s (36 k-points, spin-polarised) and 17 s (160 k-points) on 4 vCPUs (Intel Xeon).", "r²SCAN+rVV10 relaxation (8 atoms, 36 k-points, 6 steps): 8 s on 4 vCPUs (Intel Xeon 6975P-C).", "r²SCAN+rVV10 single point with band energies, 2 runs (8 atoms, 36 k-points): 8 s (bands at 56 k-points) and 12 s (bands at 98 k-points) on 4 vCPUs (Intel Xeon 6975P-C).", "Together these used 4.1 vCPU-minutes."]}}